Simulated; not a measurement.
{"formula": "Sc6NbAl3", "space_group": "P2_1/m", "property": "relaxed structure and formation energy", "method": {"name": "r²SCAN", "program": "dft", "known_error": "On alloys and other crystals with few anions or none in our tests, it missed measured formation enthalpies by 0.05 eV per atom and volumes by 1.5% on average. Its competing phases and elements may have used any of our builds. Put on one zero, their energies agreed within 0.13 meV per atom in nine of ten, but about one magnetic run in fifty ended in another state."}, "notes": ["A learned potential took the relaxation's first steps, and DFT finished it. No distortion of lower symmetry was looked for, except any that an order of spins or orbitals brings, so the crystal may be unstable against one.", "The hull is built from a list of measured and predicted phases of these elements, in the same method. Most of those were relaxed by a learned potential and then loosely by DFT, which in a few left the potential's cell as it was.", "In our tests the cohesive energies of 22 transition metals missed by 0.4 eV per atom on average, and a compound carries its elements' errors in proportion.", "The states at the Fermi level are averaged over about 0.1 eV.", "A label such as Sc1 counts that element's sites, in the structure's order.", "The formation energy is relative to hcp Sc (ferromagnetic in r²SCAN, unlike the real metal; the moments lower that metal by about 40 meV per Sc atom), bcc Nb and fcc Al.", "Our list of phases has no other structure of this formula, so none was compared."], "caution": "Some of these results are doubtful; see the notes after them.", "values": {"formation_energy_eV_per_atom": -0.252, "energy_above_hull_meV_per_atom": 87, "cohesive_energy_eV_per_atom": 4.39, "band_gap_eV": 0.0, "states_at_fermi_level_per_eV_per_atom": 0.82, "unenhanced_sommerfeld_coefficient_mJ_per_K2_per_mol_of_atoms": 1.94, "density_g_per_cm3": 3.56, "volume_Å3_per_atom": 20.69, "magnetic_order": "ferrimagnetic", "kind_of_order_is_decided_in_this_method": false, "net_moment_μB_per_formula_unit": 0.6, "dimensions_of_bonding": 3, "is_polar": false, "nearest_neighbours_Å": {"Sc–Nb": 2.86, "Sc–Al": 2.9, "Sc–Sc": 3.02}, "neighbours": {"Sc1": "7 Al at 2.96 to 3.22 Å and 5 Sc at 3.11 to 3.21 Å [anticuboctahedron]", "Sc2 and Sc5": "3 Nb at 2.86 to 3.00 Å, 4 Al at 2.94 to 3.25 Å and 5 Sc at 3.11 to 3.36 Å", "Sc3": "8 Sc at 3.02 to 3.27 Å and 4 Al (2 at 3.04, 1 at 3.07 and 1 at 3.41 Å) [anticuboctahedron]", "Sc4": "4 Al (1 at 2.90, 2 at 2.95 and 1 at 3.31 Å), 7 Sc (6 at 3.02 to 3.11 and 1 at 3.54 Å) and 1 Nb at 3.03 Å [anticuboctahedron]", "Sc6": "5 Al at 2.93 to 3.05 Å, 6 Sc at 3.14 to 3.54 Å and 1 Nb at 3.17 Å", "Nb": "8 Sc at 2.86 to 3.17 Å, 2 Nb at 3.01 Å and 2 Al at 3.34 and 3.42 Å [anticuboctahedron]", "Al1": "8 Sc at 2.90 to 3.14 Å, 3 Al (2 at 3.11 and 1 at 3.27 Å) and 1 Nb at 3.34 Å [anticuboctahedron]", "Al2": "11 Sc at 2.95 to 3.31 Å and 1 Al at 3.27 Å [anticuboctahedron]", "Al3": "9 Sc at 2.93 to 3.41 Å, 2 Al at 3.11 Å and 1 Nb at 3.42 Å"}, "lowest_mixture_of_other_formulas": [{"formula": "Sc2Al", "space_group": "P6_3/mmc", "share_of_atoms": 0.45, "formation_energy_eV_per_atom": -0.376, "structure_is_from": "the Materials Project"}, {"formula": "Sc3Al", "space_group": "P6_3/mmc", "share_of_atoms": 0.4, "formation_energy_eV_per_atom": -0.295, "structure_is_from": "the Materials Project"}, {"formula": "Nb2Al", "space_group": "P4_2/mnm", "share_of_atoms": 0.15, "formation_energy_eV_per_atom": -0.349, "structure_is_from": "the Materials Project"}], "energy_above_that_mixture_meV_per_atom": 87}, "structure": {"cell": {"a": 8.449, "b": 4.847, "c": 10.817, "beta": 110.9}, "sites": [["Sc", "2e", 0.0391, 0.25, 0.4199], ["Sc", "2e", 0.2447, 0.25, 0.0178], ["Sc", "2e", 0.3593, 0.25, 0.3404], ["Sc", "2e", 0.4043, 0.25, 0.63], ["Sc", "2e", 0.6563, 0.25, 0.2121], ["Sc", "2e", 0.8402, 0.25, 0.8293], ["Nb", "2e", 0.5309, 0.25, 0.9294], ["Al", "2e", 0.1264, 0.25, 0.7274], ["Al", "2e", 0.7305, 0.25, 0.5287], ["Al", "2e", 0.9508, 0.25, 0.1235]], "relaxed_in": "r²SCAN", "before_relaxation": {"source": "a calculated one from the Alexandria database", "space_group": "P2_1/m", "cell": {"a": 8.441, "b": 4.855, "c": 10.834, "beta": 111.19}, "sites": [["Sc", "2e", 0.0388, 0.25, 0.4207], ["Sc", "2e", 0.2447, 0.25, 0.0187], ["Sc", "2e", 0.3588, 0.25, 0.3419], ["Sc", "2e", 0.4034, 0.25, 0.6314], ["Sc", "2e", 0.6553, 0.25, 0.2122], ["Sc", "2e", 0.8385, 0.25, 0.8294], ["Nb", "2e", 0.5294, 0.25, 0.9282], ["Al", "2e", 0.1257, 0.25, 0.7276], ["Al", "2e", 0.7315, 0.25, 0.5291], ["Al", "2e", 0.9515, 0.25, 0.1245]]}}, "notes_on_the_results": {"notes": ["The magnetic order is undecided, since the lowest states are too close to rank with confidence. DFT often gives a metal weak moments that the real one lacks, so this one's may not be real."]}, "run_times": {"relaxation_and_ground_state": ["The learned potential PET-MAD, first guess at the structure, which DFT may not use (20 atoms): 12 s on 4 vCPUs (AMD EPYC).", "r²SCAN single point (20 atoms, 24 k-points, spin-polarised): 30 s on 4 vCPUs (AMD EPYC).", "r²SCAN single point, 21 runs: from 10 s (20 atoms, 120 k-points, light settings) to 2.3 min (20 atoms, 240 k-points, spin-polarised) on 16 vCPUs (AMD EPYC), summing to 17 min.", "r²SCAN relaxation, 2 runs (spin-polarised): 77 s (20 atoms, 96 k-points, 7 steps) and 4.4 min (40 atoms, 120 k-points, 6 steps) on 16 vCPUs (AMD EPYC).", "r²SCAN single point with band energies (20 atoms, 240 k-points, bands at 180 k-points, spin-polarised): 2.5 min on 16 vCPUs (AMD EPYC).", "Together these used 6.9 vCPU-hours."]}}